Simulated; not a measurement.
{"formula": "CoNi5Rh2", "space_group": "Pbam", "property": "magnetocrystalline anisotropy and orbital moments", "method": {"name": "r²SCAN with spin–orbit coupling, in the projected form, by second variation, summed by tetrahedra, without the spins' canting", "program": "dft", "known_error": "On 20 ferromagnetic metals in our tests, given their measured structures and orders, it had the measured easy direction for 16 and the anisotropy constant within a factor of two for 10, but another order can reverse its sign. r²SCAN has no unique form for spins that can tilt. On 60 random magnets with small cells, in the DFT code but with smearing, older PAW data and coarser k-meshes, the spin–orbit part in its multicollinear form, which we trust less, differed from the projected form's by a median of 21%, and had the other sign for 6."}, "notes": ["The anisotropy field is 2K/M, the magnetic hardness is √(K/μ₀M²), and the bound on the energy product is for a coercivity as large as that field.", "The anisotropy is for 0 K, and includes the dipolar energy. We haven't tested the orbital moments against measurements.", "An element's sites are numbered as they come in the structure.", "The remaining notes are on the crystal's structure and ground state.", "r²SCAN puts the magnetic metals Cr, Fe and Co too low in energy beside many of their compounds, so one that has been made can seem unstable, most of all where that element is among its competing phases.", "r²SCAN can give a metal moments that are too large, or that the real one lacks, and can choose the wrong order."], "caution": "The crystal's structure or ground state is in some doubt; see the notes after the results.", "values": {"anisotropy_constant_MJ_per_m3": 0.079, "anisotropy_energy_meV_per_magnetic_atom": 0.0076, "easy_axis": "a", "hard_axis": "c", "direction_is_clear_of_the_k_point_error": true, "anisotropy_field_T": 0.19, "magnetic_hardness_parameter": 0.31, "bound_on_the_energy_product_kJ_per_m3": 128, "spin_magnetisation_T": 1.02, "orbital_moments_μB": {"spins along a": {"Co": 0.084, "Ni1": 0.057, "Ni2": 0.058, "Ni3": 0.058, "Rh": 0.073}, "spins along b": {"Co": 0.088, "Ni1": 0.053, "Ni2": 0.06, "Ni3": 0.059, "Rh": 0.073}}}, "structure": {"cell": {"a": 5.091, "b": 10.187, "c": 3.573}, "sites": [["Co", "2a", 0, 0, 0], ["Ni", "2c", 0, 0.5, 0], ["Ni", "4g", 0.0109, 0.2484, 0], ["Ni", "4h", 0.2421, 0.6265, 0.5], ["Rh", "4h", 0.2421, 0.8765, 0.5]], "relaxed_in": "r²SCAN", "starting_structure": "a calculated one from the Alexandria database"}, "ground_state": {"method": "r²SCAN", "program": "dft", "energy_above_hull_meV_per_atom": 7, "magnetic_order": "ferromagnetic"}, "notes_on_the_results": {"notes": ["Spin–orbit coupling is added to the collinear state by second variation. In r²SCAN the spin moments within atomic spheres are Co 2.19, Ni1 0.92, Ni2 0.95, Ni3 0.93, Rh 0.89 μB. The magnetic atoms are taken to be those of Co, Ni1, Ni2 and Ni3.", "The easiest direction is a. Spins along b cost 0.0076 meV per magnetic atom more, and along c, the hardest, 0.0475. The barrier between the first two is K = 0.079 MJ/m³, to within about 0.036 from the k-points and how they are summed.", "In meV per magnetic atom, the energy along b less that along a is made of +0.0067 from spin–orbit coupling in second variation with smearing, +0.0009 from removing the smearing and +0.0000 from the dipolar fields between the atoms (without a sample's shape). Half the change in each element's spin–orbit energy is Co −0.0092, Ni +0.0118, Rh +0.0050. That splits what two elements cause together equally between them, and would add up to the first part if second order were exact.", "Orbital moments are means over a site's atoms, projected on orthogonalised (Löwdin) atomic orbitals, in second variation, and positive where parallel to the atom's spin.", "The dipolar part is summed over the spin density of the run without spin–orbit coupling. It leaves out each atom's field on itself, taking an atom to be all the points that lie nearest to it.", "In its projected form, r²SCAN sees the spin density only along the direction that is being tested, so a tilt of the spins away from that direction has no exchange field. Symmetry lets the spins cant when they lie along some of these directions. The projected form leaves out the energy of that canting, which can exceed the whole anisotropy, and reverse its sign.", "The finest k-mesh has 5,832 points. The directions' energies are summed on it by tetrahedra, which have no smearing but converge more slowly with the k-mesh. The density, the spin and orbital moments and the elements' shares have a Gaussian smearing of 0.1 eV. The PAW data and the cutoff, of 561 eV, are the defaults of the DFT code.", "The remaining notes are on the crystal's structure and ground state.", "The ground state leaves out spin–orbit coupling, which is strong on Rh, and can change or remove the moments, and with them the order and any gap."]}, "run_times": {"this_property": ["r²SCAN single point (16 atoms, 216 k-points, spin-polarised): 42 s on 8 vCPUs (Intel Xeon).", "NumPy and SciPy, dipolar sum over the spin density: 9 s on 8 vCPUs (Intel Xeon).", "r²SCAN single point with force-theorem magnetic anisotropy, continued from the converged state, 2 runs (16 atoms, 216 k-points, spin-polarised): 8.2 min (1,728-point k-mesh for the non-self-consistent bands) and 23 min (5,832-point k-mesh for the non-self-consistent bands) on 8 vCPUs (Intel Xeon).", "Together these used 4.3 vCPU-hours."]}}